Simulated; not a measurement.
{"formula": "YAgSeS", "space_group": "P2_1", "property": "Seebeck coefficient against doping and temperature", "of": {"carriers": "holes"}, "method": {"name": "Boltzmann equation at a constant relaxation time, on HSE06's bands with spin–orbit coupling, as our own script fitted them to its levels and r²SCAN's", "program": "The DFT code and BoltzTraP2 26.3.1", "known_error": "In our only tests with gaps over 1 eV in r²SCAN, on three oxides and TiCoSb, whose gaps reach 2.2 eV, it fell short of all 14 measured coefficients, typically by a third."}, "notes": ["Each mass is that of one parabolic band with as many holes and the same conductivity or Seebeck coefficient.", "The values without an axis are for grains of all orientations side by side. In so low a symmetry the axes are the conductivity's principal ones, which are found anew at each doping and temperature.", "While one sign of carrier conducts, the coefficient depends on how the relaxation time changes with energy, and not on its length. The second set of values has scattering in proportion to the density of states, which in doped crystals missed measurements by more, nearly always falling short, and sometimes had the wrong sign.", "Doping only moves the Fermi level in the static crystal's bands, which is crude at 10²¹ per cm³. Phonon drag and polarons are left out, and whether the crystal can be so doped or so heated isn't calculated.", "The remaining notes are on the crystal's structure and ground state.", "r²SCAN puts Cu's and Ag's filled d levels too high, so such a compound's gap is typically 0.6 to 1.1 eV too narrow, and can close."], "caution": "Some of these results are doubtful; see the notes after them.", "structure": {"cell": {"a": 4.185, "b": 6.666, "c": 6.667, "beta": 91.06}, "sites": [["Ag", "2a", 0.0009, 0, 0.2519], ["Y", "2a", 0.2267, 0.4922, 0.2648], ["Se", "2a", 0.2782, 0.1967, 0.9499], ["S", "2a", 0.261, 0.7945, 0.5489]], "relaxed_in": "r²SCAN", "starting_structure": "a calculated one from the Open Quantum Materials Database"}, "values": {"net_doping_per_cm3": [1e+18, 1e+19, 1e+20, 1e+21], "seebeck_coefficient_microvolt_per_K": {"300 K": [412, 221, 74, 28], "600 K": [506, 310, 137, 64], "900 K": [570, 373, 192, 102]}, "seebeck_coefficient_with_scattering_by_density_of_states_microvolt_per_K": {"300 K": [364, 175, 40, -24], "600 K": [449, 254, 83, -25], "900 K": [501, 304, 120, -12]}, "seebeck_coefficient_by_axis_microvolt_per_K": {"best conducting": {"300 K": [411, 220, 74, 32], "600 K": [505, 310, 137, 68], "900 K": [570, 374, 193, 103]}, "second": {"300 K": [413, 222, 76, 27], "600 K": [509, 313, 140, 64], "900 K": [574, 377, 196, 100]}, "third": {"300 K": [412, 221, 73, 21], "600 K": [504, 308, 133, 58], "900 K": [564, 368, 186, 101]}}, "conductivity_over_relaxation_time_1e18_per_ohm_m_s": {"300 K": [0.051, 0.5, 4.5, 27], "600 K": [0.047, 0.46, 4.3, 27], "900 K": [0.042, 0.41, 3.9, 25]}, "conductivity_over_relaxation_time_by_axis_1e18_per_ohm_m_s": {"best conducting": {"300 K": [0.064, 0.63, 5.6, 35], "600 K": [0.058, 0.57, 5.3, 34], "900 K": [0.052, 0.51, 4.8, 32]}, "second": {"300 K": [0.048, 0.47, 4.3, 28], "600 K": [0.044, 0.44, 4.1, 27], "900 K": [0.04, 0.4, 3.8, 26]}, "third": {"300 K": [0.041, 0.41, 3.7, 19], "600 K": [0.038, 0.37, 3.4, 18], "900 K": [0.033, 0.33, 3.0, 18]}}, "undoped_seebeck_coefficient_microvolt_per_K": {"900 K": -112}, "undoped_seebeck_coefficient_with_scattering_by_density_of_states_microvolt_per_K": {"900 K": -124}, "undoped_seebeck_coefficient_by_axis_microvolt_per_K": {"best conducting": {"900 K": -388}, "second": {"900 K": 188}, "third": {"900 K": -80}}, "undoped_conductivity_over_relaxation_time_1e18_per_ohm_m_s": {"900 K": 2.2e-05}, "undoped_conductivity_over_relaxation_time_by_axis_1e18_per_ohm_m_s": {"best conducting": {"900 K": 2.5e-05}, "second": {"900 K": 2.1e-05}, "third": {"900 K": 1.8e-05}}, "undoped_carriers_of_each_sign_per_cm3": {"900 K": 240000000000000.0}, "fermi_level_below_the_valence_band_top_eV": {"300 K": [-0.06, 0.01, 0.13, 0.47], "600 K": [-0.18, -0.05, 0.11, 0.44], "900 K": [-0.32, -0.14, 0.07, 0.4]}, "conductivity_mass_in_electron_masses": {"300 K": [0.55, 0.56, 0.62, 1.0], "600 K": [0.6, 0.61, 0.66, 1.1], "900 K": [0.67, 0.68, 0.73, 1.1]}, "seebeck_mass_in_electron_masses": {"300 K": [0.53, 0.53, 0.55, 0.93], "600 K": [0.55, 0.55, 0.58, 1.1], "900 K": [0.6, 0.61, 0.64, 1.2]}, "highest_power_factor_over_relaxation_time_1e10_W_per_m_K2_s": {"300 K": 2.9, "600 K": 11, "900 K": 26}, "doping_at_that_power_factor_per_cm3": {"300 K": 3e+19, "600 K": 1e+21, "900 K": 1e+21}, "seebeck_coefficient_at_that_power_factor_microvolt_per_K": {"300 K": 137, "600 K": 64, "900 K": 102}, "with_a_coefficient_of_at_least_100_microvolt_per_K": {"highest_power_factor_over_relaxation_time_1e10_W_per_m_K2_s": {"600 K": 8.0}, "doping_at_that_power_factor_per_cm3": {"600 K": 1e+20}, "seebeck_coefficient_at_that_power_factor_microvolt_per_K": {"600 K": 134}}, "gap_of_these_bands_eV": 1.92}, "ground_state": {"method": "r²SCAN", "program": "dft", "energy_above_hull_meV_per_atom": 20, "magnetic_order": "none"}, "notes_on_the_results": {"notes": ["The bands are r²SCAN's, corrected by a fit to HSE06's own levels at 42 k-points. Near the edges the fit misses a point that is left out of it by about 3 meV, on average.", "The bands have a gap of 1.92 eV, against a gap of 1.42 eV in r²SCAN with spin–orbit coupling.", "Within 0.3 eV of their top, the valence bands have maxima at Γ (one valley).", "The sums count the calculated bands' states within 1.2 eV of the band edges, with BoltzTraP2's limit on the Fermi function's argument (fd._FD_XMAX) set to 60. For the second set, our script finds the mean squared velocity at each energy in bins of 0.005 meV, on up to eight randomly shifted k-meshes.", "BoltzTraP2 interpolated the bands from 236 k-points that symmetry leaves distinct, and misses further points near the edges by about 1 meV. As a check, the sums were repeated with those further points in the interpolation, with other random shifts. That changes the given tables of Seebeck coefficients and conductivities by 3% or less, with a coefficient's size taken as at least 86 μV/K and at most 500.", "The undoped values hang on the gap, and the coefficient above all on the assumption that electrons and holes have the same relaxation time. At 900 K they hold only for a perfect crystal, since a real one's defects can outnumber so few carriers. At 300 and 600 K so few carriers cross the gap that they aren't given.", "The highest power factor is sought among the dopings of 10¹⁷ to 10²¹ per cm³ that give the coefficient the carriers' own sign, and leave the Fermi level within 0.5 eV of the gap. At 600 and 900 K it is still rising at one of those limits. At 600 K its coefficient is under 100 μV/K in size, so the carriers' own conduction of heat would leave a poor thermoelectric."]}, "run_times": {"this_property": ["r²SCAN+SOC single point with band energies, 6 runs (8 atoms, 54 k-points): from 6 s (bands at 11 k-points) to 33 s (bands at 69 k-points) on 16 vCPUs, summing to 2.1 min.", "Gaussian-process model of a hybrid's correction to the bands, 3 runs: 2 s each on 4 vCPUs (AMD EPYC), summing to 6 s.", "HSE06+SOC single point with band energies, 2 runs (8 atoms, 24 k-points, light settings): 60 s (bands at 13 k-points) and 4.5 min (bands at 18 k-points) on 16 vCPUs.", "BoltzTraP2, band interpolation and Boltzmann transport, 2 runs (8 atoms, 14 bands): 31 s (260 irreducible k-points) and 33 s (236 irreducible k-points) on 4 vCPUs (Intel Xeon).", "BoltzTraP2, band interpolation and search for valleys (8 atoms, 14 bands, 236 irreducible k-points): 3 s on 4 vCPUs (AMD EPYC).", "Together these used 2.1 vCPU-hours."]}}